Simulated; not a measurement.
{"formula": "FeTe", "space_group": "P2_1/m", "property": "the elastic constants, and the bulk, shear and Young's moduli", "method": {"name": "small strains, starting from the crystal as relaxed in PBE", "program": "our DFT code", "run_in": "PBE", "as_run": ["Our DFT code strained the relaxed crystal, in PBE."], "by_quantity": ["bulk modulus: PBE, Hill's mean", "elastic constant C₁₁, elastic constant C₁₂, elastic constant C₁₃, elastic constant C₃₃, elastic constant C₄₄, elastic constant C₆₆: PBE; in the listed cell's axes, as a mean over any domains of the calculated P2_1/m structure"], "in_general": "The cell is strained slightly along each independent direction, its atoms are relaxed, and the elastic constants are read from the stresses, in the ground state's own method and magnetic order. The moduli are Hill's means for a dense polycrystal at 0 K. They say how a perfect crystal gives at first, and nothing of when it yields or breaks. Our DFT code, VASP or ABINIT gives the forces and stresses, and our own scripts fit the constants to them. Outside our DFT code they also relax the atoms, and they correct VASP's stress for its cutoff.", "caveats": ["The ground state's runs didn't search the filling of the open d or f shell, so a state of lower energy, perhaps with a gap, may have been missed.", "Real crystals have extra Fe between the layers, as in Fe₁.₀₅Te. It is left out here."]}, "notes": ["Our DFT code strained the relaxed crystal, in PBE."], "caution": "Some of these results are doubtful; see the notes after them.", "values": {"bulk_modulus_in_GPa": 15, "shear_modulus_in_GPa": 11, "Young's_modulus_in_GPa": 27}, "structure": {"cell": {"a": 3.847, "b": 3.656, "c": 6.896, "beta": 91.91}, "sites": [["Fe", "2e", 0.2308, 0.25, 0.008], ["Te", "2e", 0.7368, 0.25, 0.2585]], "relaxed_in": "PBE", "starting_structure": "a calculated one from the Materials Project"}, "notes_on_the_results": {"notes": ["Elastic constants in GPa (atoms relaxed under strains of about 2%, x along a and y in the plane of a and b): C₁₁ = 67.8, C₁₂ = 23.0, C₁₃ = 3.6, C₂₂ = 48.3, C₂₃ = 7.5, C₃₃ = 9.9, C₄₄ = 4.9, C₅₅ = 5.1, C₆₆ = 33.5, C₁₅ = 1.4, C₂₅ = −0.6, C₃₅ = −0.3, C₄₆ = −0.5.", "A polycrystal, by Hill's mean: bulk modulus 15.5 GPa, shear modulus 11.1 GPa, Young's modulus 26.9 GPa, Poisson's ratio 0.21. The crystal is so anisotropic that the mean is only a rough guide, since Reuss's and Voigt's bounds put the bulk modulus between 9.3 and 21.6 GPa and the shear modulus between 7.4 and 14.8 GPa."]}, "run_times": {"this_calculation": ["Our DFT code, PBE relaxation in a fixed cell for the elastic constants, 9 runs (8 atoms, 1,152 k-points, spin-polarised): from 53 s (3 steps) to 3.0 min (5 steps) on 16 vCPUs (AMD EPYC), summing to 18 min."]}}